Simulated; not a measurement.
{"formula": "Rb2MgSnSe4", "space_group": "I-42m", "property": "effective masses", "method": {"name": "r²SCAN+rVV10 without spin–orbit coupling or phonons, as the bare bands' conductivity masses, averaged over each edge's carriers at 300 K", "program": "The DFT code and BoltzTraP2 26.3.1", "known_error": "In our tests against HSE06 with spin–orbit coupling, r²SCAN's mean masses were 8% off for the electrons of 12 semiconductors and 13% off for the holes of nine, which were mostly too light."}, "notes": ["A carrier's mass is the harmonic mean over directions.", "The distance to the next band is the least at one k-point, among the states within 0.1 eV of the edge.", "Spin–orbit coupling on its heavy atoms can change the masses markedly.", "Spin–orbit coupling splits a degenerate valence top, and can make the holes' density-of-states mass lighter.", "The remaining notes are on the crystal's structure and ground state.", "The gap in r²SCAN+rVV10 is typically 20 to 30% too narrow, by our tests.", "With spin–orbit coupling a gap in r²SCAN+rVV10 is usually too narrow, so it needn't be nearer the real one than the gap without."], "structure": {"cell": {"a": 8.284, "c": 6.87}, "sites": [["Rb", "4c", 0, 0.5, 0], ["Mg", "2a", 0, 0, 0], ["Sn", "2b", 0, 0, 0.5], ["Se", "8i", 0.1651, 0.1651, 0.2582]], "relaxed_in": "r²SCAN+rVV10", "starting_structure": "a calculated one, made by putting other elements into a structure from the Materials Project or the Crystallography Open Database and relaxing it with the learned potential PET-OMat"}, "values": {"electron_mass_mₑ": 0.41, "electron_masses_by_direction_mₑ": {"in the ab plane": 0.51, "along c": 0.3}, "electron_density_of_states_mass_mₑ": 0.39, "effective_density_of_conduction_states_at_300_K_per_cm3": 6.2e+18, "conduction_bottom_at": "Γ", "distance_to_the_next_conduction_band_eV": 2.26, "hole_mass_mₑ": 1.2, "hole_masses_by_direction_mₑ": {"in the ab plane": 1.1, "along c": 1.6}, "hole_density_of_states_mass_mₑ": 3.1, "effective_density_of_valence_states_at_300_K_per_cm3": 1.4e+20, "valence_top_at": "Γ", "distance_to_the_next_valence_band_eV": 0.0}, "ground_state": {"method": "r²SCAN+rVV10", "program": "dft", "energy_above_hull_meV_per_atom": 0, "magnetic_order": "none"}, "notes_on_the_results": {"notes": ["Two bands meet at the valence top, to within 5 meV."]}, "run_times": {"this_property": ["r²SCAN+rVV10 single point with band energies, 3 runs (8 atoms, 45 k-points): from 8 s (bands at 1 k-point) to 17 s (bands at 68 k-points) on 4 vCPUs (AMD EPYC), summing to 38 s.", "r²SCAN+rVV10 single point with band energies, 4 runs (8 atoms, 45 k-points): from 13 s (bands at 150 k-points) to 31 s (bands at 320 k-points) on 16 vCPUs (AMD EPYC), summing to 82 s.", "BoltzTraP2, band interpolation and Boltzmann transport (8 atoms, 4 bands, 464 irreducible k-points): 11 s on 4 vCPUs (Intel Xeon).", "Together these used 25 vCPU-minutes."]}}